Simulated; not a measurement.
{"formula": "Au4Zn3", "space_group": "I4/mmm", "property": "relaxed structure and formation energy", "method": {"name": "r²SCAN", "program": "dft", "known_error": "On alloys and other crystals with few anions or none in our tests, it missed measured formation enthalpies by 0.05 eV per atom and volumes by 1.5% on average. Its competing phases and elements may have used any of our builds. Put on one zero, their energies agreed within 0.13 meV per atom in nine of ten, but about one magnetic run in fifty ended in another state."}, "notes": ["A learned potential took the relaxation's first steps, and DFT finished it. No distortion of lower symmetry was looked for, except any that an order of spins or orbitals brings, so the crystal may be unstable against one.", "The values with spin–orbit coupling rest on a further run, with no atom moved. All the others leave it out.", "The hull is built from a list of measured and predicted phases of these elements, in the same method. Most of those were relaxed by a learned potential and then loosely by DFT, which in a few left the potential's cell as it was.", "In our tests the cohesive energies of 22 transition metals missed by 0.4 eV per atom on average, and a compound carries its elements' errors in proportion.", "The states at the Fermi level are averaged over about 0.1 eV.", "A label such as Au1 counts that element's sites, in the structure's order.", "The formation energy is relative to fcc Au and hcp Zn."], "structure": {"cell": {"a": 3.398, "c": 19.732}, "sites": [["Au", "4e", 0, 0, 0.1547], ["Au", "4e", 0, 0, 0.4302], ["Zn", "2a", 0, 0, 0], ["Zn", "4e", 0, 0, 0.2884]], "relaxed_in": "r²SCAN", "before_relaxation": {"source": "a calculated one from the Alexandria database", "space_group": "I4/mmm", "cell": {"a": 3.339, "c": 20.946}, "sites": [["Au", "4e", 0, 0, 0.154], ["Au", "4e", 0, 0, 0.4313], ["Zn", "2a", 0, 0, 0], ["Zn", "4e", 0, 0, 0.2856]]}}, "values": {"formation_energy_eV_per_atom": -0.169, "energy_above_hull_meV_per_atom": 40, "cohesive_energy_eV_per_atom": 2.76, "band_gap_eV": 0.0, "states_at_fermi_level_per_eV_per_atom": 0.28, "unenhanced_sommerfeld_coefficient_mJ_per_K2_per_mol_of_atoms": 0.65, "density_g_per_cm3": 14.34, "volume_Å3_per_atom": 16.28, "magnetic_order": "none", "formation_energy_with_spin_orbit_eV_per_atom": -0.172, "band_gap_with_spin_orbit_eV": 0.0, "states_at_fermi_level_with_spin_orbit_per_eV_per_atom": 0.28, "dimensions_of_bonding": 3, "is_polar": false, "nearest_neighbours_Å": {"Au–Zn": 2.64, "Au–Au": 2.76}, "neighbours": {"Au1": "6 Zn (1 at 2.64, 4 at 2.65 and 1 at 3.05 Å) and 4 Au at 2.93 Å", "Au2": "5 Au (1 at 2.76 and 4 at 2.93 Å) and 5 Zn (4 at 2.77 and 1 at 2.80 Å)", "Zn1": "10 Au (8 at 2.77 and 2 at 3.05 Å)", "Zn2": "6 Au (1 at 2.64, 4 at 2.65 and 1 at 2.80 Å) and 4 Zn at 2.84 Å"}, "lowest_mixture_of_other_formulas": [{"formula": "Au5Zn3", "space_group": "Ibam", "share_of_atoms": 0.571, "formation_energy_eV_per_atom": -0.192, "structure_is_from": "the Materials Project"}, {"formula": "AuZn", "space_group": "P2_13", "share_of_atoms": 0.429, "formation_energy_eV_per_atom": -0.232, "structure_is_by_analogy": true}], "energy_above_that_mixture_meV_per_atom": 40}, "notes_on_the_results": {"notes": ["Another structure of this formula, one from Alexandria in space group R-3, lies 25 meV per atom below the crystal. That structure has a formation energy of −0.194 eV per atom and 16.0 Å³ per atom, and is listed with 14 atoms in its primitive cell. On its own mesh of k-points, that structure's gap is zero in r²SCAN.", "The AuZn in the mixture lies 10 meV per atom below a measured form, which is in space group Pm-3m (COD 1510322).", "No lower state came from starting with parallel spins."]}, "run_times": {"relaxation_and_ground_state": ["The learned potential PET-MAD, first guess at the structure, which DFT may not use (7 atoms): 8 s on 4 vCPUs (AMD EPYC).", "r²SCAN single point, 5 runs (7 atoms): from 4 s (288 k-points, light settings) to 10 s (1,125 k-points) on 4 vCPUs (Intel Xeon), summing to 33 s.", "r²SCAN relaxation (7 atoms, 324 k-points, 5 steps): 9 s on 4 vCPUs (Intel Xeon).", "r²SCAN relaxation (7 atoms, 1,125 k-points, 8 steps): 11 s on 16 vCPUs (Intel Xeon).", "r²SCAN single point with band energies (7 atoms, 400 k-points, bands at 198 k-points): 13 s on 4 vCPUs (Intel Xeon).", "r²SCAN single point with density of states (7 atoms, 144 k-points, 1,152-point k-mesh for the density of states): 8 s on 4 vCPUs (Intel Xeon).", "r²SCAN+SOC single point with density of states (7 atoms, 144 k-points, 1,152-point k-mesh for the density of states): 10 s on 16 vCPUs (AMD EPYC).", "Together these used 10 vCPU-minutes."]}}